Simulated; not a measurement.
{"formula": "CmBr3·6H2O", "space_group": "P2/c", "property": "relaxed structure and formation energy", "method": {"name": "r²SCAN+rVV10", "program": "dft", "known_error": "On molecular and organic crystals with hydrogen in our tests, none with a Hubbard U, it put 14 formation energies 0.1 eV per atom below their measured enthalpies, and made volumes 5% too small, on average."}, "notes": ["DFT took every step of the relaxation. No distortion of lower symmetry was looked for, except any that an order of spins or orbitals brings, so the crystal may be unstable against one.", "The values with spin–orbit coupling rest on a further run, with no atom moved and the spins started along c. All the others leave it out. With Pa to Cm we haven't tested the coupling's effect on the formation energy against measurement, and it can differ much between functionals and between programs.", "The hull is built from a list of measured and predicted phases of these elements, in the same method. Most of those were relaxed by a learned potential and then loosely by DFT, which in a few left the potential's cell as it was.", "In our tests the cohesive energies of Th to Cm missed by up to 1 eV per atom.", "The density takes Cm's mass number as 247.", "The formation energy leaves out zero-point energy, which matters with so much hydrogen.", "The cohesive energy is relative to free atoms, and not to free molecules.", "A label such as O1 counts that element's sites, in the structure's order.", "Our list of phases has no other structure of this formula, so none was compared.", "Nearly all the compounds of Cm from which the hull is built are copies of like elements' compounds, so a missing competing phase is likelier than usual.", "Curium has no stable isotope, so this crystal is radioactive.", "In a crystal of molecules, the gap in r²SCAN+rVV10 was typically 35 to 45% narrower than by G₀W₀ in our tests.", "With spin–orbit coupling a gap in r²SCAN+rVV10 is usually too narrow, so it needn't be nearer the real one than the gap without.", "r²SCAN+rVV10 can choose the wrong magnetic order, or give one to a crystal that really has none."], "caution": "Some of these results are doubtful; see the notes after them.", "structure": {"cell": {"a": 8.1, "b": 6.678, "c": 12.454, "beta": 127.15}, "sites": [["Cm", "2e", 0, 0.1663, 0.25], ["O", "4g", 0.0536, 0.4264, 0.1395], ["O", "4g", 0.2713, 0.064, 0.2294], ["O", "4g", 0.3273, 0.3208, 0.4329], ["H", "4g", 0.0303, 0.4512, 0.8916], ["H", "4g", 0.1933, 0.4714, 0.1757], ["H", "4g", 0.2541, 0.0961, 0.1463], ["H", "4g", 0.3328, 0.0692, 0.754], ["H", "4g", 0.3653, 0.3478, 0.5223], ["H", "4g", 0.4538, 0.2678, 0.4501], ["Br", "2f", 0.5, 0.6296, 0.25], ["Br", "4g", 0.209, 0.1607, 0.9509]], "relaxed_in": "r²SCAN+rVV10", "before_relaxation": {"source": "a guess, made by putting other elements into another crystal's structure, with its cell estimated from like compounds, by learned potentials and a fit to DFT's volumes", "space_group": "P2/c", "cell": {"a": 8.229, "b": 6.801, "c": 12.568, "beta": 127.07}, "sites": [["Cm", "2e", 0, 0.1568, 0.25], ["O", "4g", 0.0584, 0.4251, 0.1485], ["O", "4g", 0.2563, 0.0547, 0.2184], ["O", "4g", 0.3251, 0.3011, 0.4375], ["H", "4g", 0.0274, 0.4565, 0.8848], ["H", "4g", 0.1952, 0.4688, 0.1821], ["H", "4g", 0.2421, 0.0939, 0.1379], ["H", "4g", 0.3218, 0.0742, 0.7427], ["H", "4g", 0.3601, 0.3332, 0.5251], ["H", "4g", 0.453, 0.258, 0.4555], ["Br", "2f", 0.5, 0.6293, 0.25], ["Br", "4g", 0.2081, 0.1701, 0.9472]]}}, "values": {"formation_energy_eV_per_atom": -1.29, "energy_above_hull_meV_per_atom": 0, "cohesive_energy_eV_per_atom": 3.73, "band_gap_eV": 4.55, "gap_is_direct": false, "least_direct_gap_eV": 4.71, "density_g_per_cm3": 3.68, "volume_Å3_per_atom": 12.2, "magnetic_order": "ferromagnetic", "kind_of_order_is_decided_in_this_method": false, "net_moment_μB_per_formula_unit": 7.0, "formation_energy_with_spin_orbit_eV_per_atom": -1.285, "band_gap_with_spin_orbit_eV": 3.87, "dimensions_of_bonding": 0, "is_polar": false, "nearest_neighbours_Å": {"O–H": 0.97, "H–Br": 2.26, "Cm–O": 2.41}, "neighbours": {"Cm": "6 O (2 at 2.41, 2 at 2.45 and 2 at 2.46 Å) and 2 Br at 2.96 Å", "O1, O2 and O3": "2 H at 0.97 to 0.98 Å (104 to 105° apart) and 1 Cm at 2.41 to 2.46 Å", "H1, H2, H3, H4, H5 and H6": "1 O at 0.97 to 0.98 Å, facing 1 Br at 2.26 to 2.44 Å (O–H···Br 158 to 178°)", "Br1": "4 H (2 at 2.32 and 2 at 2.35 Å)", "Br2": "3 H (1 at 2.26, 1 at 2.27 and 1 at 2.33 Å) (bonded to other atoms) and 1 Cm at 2.96 Å"}, "lowest_mixture_of_other_formulas": [{"formula": "(H3O)Br·2H2O", "space_group": "Cc", "share_of_atoms": 0.75, "formation_energy_eV_per_atom": -0.978, "structure_is_from": "the Materials Project"}, {"formula": "Cm(OH)2Br", "space_group": "P2_1/m", "share_of_atoms": 0.204, "formation_energy_eV_per_atom": -2.128, "structure_is_by_analogy": true}, {"formula": "CmBr3", "space_group": "Cmcm", "share_of_atoms": 0.045, "formation_energy_eV_per_atom": -2.057, "structure_is_by_analogy": true}], "energy_above_that_mixture_meV_per_atom": -28}, "notes_on_the_results": {"notes": ["The lowest orders that were compared lie within 1 meV per magnetic atom of each other, so in this method the crystal would order only below about 10 K, if at all, unless other pairs of spins couple more strongly.", "The strongest bonds, judged by their lengths, form separate CmO₆H₁₂Br₂ groups and single Br atoms, and the shortest contact between those is H–Br at 2.26 Å. That joins two of one kind of part, and not parts of different kinds. Between atoms other than H it is O–O at 3.19 Å.", "The formation energy is relative to antiferromagnetic distorted double hcp Cm, O₂ molecules, H₂ molecules and solid Br₂.", "The relaxed crystal is itself among the listed phases, one built by analogy with a form of PuO₆H₁₂Br₃.", "The magnetic order is undecided, since the lowest states are too close to rank with confidence.", "The gap depends on the order: in r²SCAN+rVV10 and on the same k-points, another state, with opposed spins and no net moment, has a gap that is 0.06 eV wider.", "The band gap runs from the top of the valence bands at a point near k = (0.07, 0.5, −0.5) in the majority spin to the bottom of the conduction bands at the zone-boundary point k = (0.5, 0, 0) in the other. The least direct gap within one spin lies at the zone-boundary point k = (0.5, 0.5, 0). Here k is in the reciprocal axes of the conventional cell."]}, "run_times": {"relaxation_and_ground_state": ["r²SCAN+rVV10 single point, 16 runs (spin-polarised): from 12 s (44 atoms, 18 k-points, light settings) to 64 s (88 atoms, 8 k-points, light settings) on 16 vCPUs, summing to 8.2 min.", "r²SCAN+rVV10 relaxation, 3 runs (44 atoms, spin-polarised): from 2.2 min (72 k-points, 2 steps) to 5.8 min (18 k-points, 10 steps) on 16 vCPUs (Intel Xeon), summing to 11 min.", "r²SCAN+rVV10 single point with band energies, 3 runs (44 atoms, spin-polarised): from 73 s (18 k-points, bands at 19 k-points) to 2.6 min (72 k-points, bands at 71 k-points) on 16 vCPUs (Intel Xeon), summing to 6.2 min.", "r²SCAN+rVV10+SOC single point with band energies, 2 runs (44 atoms, 18 k-points): 7.0 min (bands at 19 k-points) and 33 min (with a search for the band edges over many further k-points) on 16 vCPUs (Intel Xeon).", "Together these used 17 vCPU-hours."]}}